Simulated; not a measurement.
{"formula": "CeFe2Si2", "space_group": "I4/mmm", "property": "band gap", "method": {"name": "HSE06, without phonons or spin–orbit coupling", "program": "dft", "known_error": "In our tests HSE06 closed several narrow gaps, of up to 0.3 eV, and an optical one of 0.75 eV. A zero can also be false where the real crystal has a lower symmetry."}, "notes": ["The remaining notes are on the crystal's structure and ground state.", "r²SCAN leaves the 4f electron of trivalent Ce at the Fermi level, which can make an insulator a metal. A partly filled 4f shell has several states in r²SCAN, and a calculation can end in one that is up to 0.1 eV per atom above the lowest.", "r²SCAN can give a metal moments that are too large, or that the real one lacks, and can choose the wrong order."], "values": {"band_gap_eV": 0.0}, "structure": {"cell": {"a": 3.941, "c": 10.59}, "sites": [["Ce", "2a", 0, 0, 0], ["Fe", "4d", 0, 0.5, 0.25], ["Si", "4e", 0, 0, 0.3832]], "relaxed_in": "r²SCAN", "starting_structure": "a calculated one from the Materials Project"}, "ground_state": {"method": "r²SCAN", "program": "dft", "energy_above_hull_meV_per_atom": 0, "band_gap_eV": 0.0, "magnetic_order": "ferromagnetic"}, "notes_on_the_results": {"notes": ["Neither spin has a gap at the Fermi level in HSE06."]}, "run_times": {"this_property": ["HSE06 single point with band energies (5 atoms, 243 k-points, bands at 11 k-points, spin-polarised): 4.6 min on 16 vCPUs (AMD EPYC).", "PBEsol+U single point, 2 runs (5 atoms, 32 k-points, spin-polarised): 4 s each on 4 vCPUs (AMD EPYC).", "PBEsol+U search for the lowest filling of the orbitals (5 atoms, 32 k-points, spin-polarised, light settings): 7 s on 4 vCPUs (AMD EPYC).", "HSE06 single point with band energies, with its SCF unconverged, 2 runs (5 atoms, 243 k-points, bands at 11 k-points, spin-polarised): 26 to 45 s each on 16 vCPUs (AMD EPYC).", "Together these used 93 vCPU-minutes."]}}